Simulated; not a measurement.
{"formula": "Ba4SrHf5O15", "space_group": "R-3m", "property": "spin–orbit splittings at the band edges", "method": {"name": "r²SCAN with spin–orbit coupling", "program": "dft", "known_error": "In our tests on 11 semiconductors with no atom heavier than tellurium, r²SCAN's split-off energies were typically 5% under the measured ones (in Carrier and Wei, arXiv:cond-mat/0403409), while its gaps are usually too narrow, and its spin splittings have had only one test against measurement (Sakano et al., arXiv:1205.3005)."}, "notes": ["The bands, and so the gap, were made self-consistent with spin–orbit coupling, with no atom moved.", "The crystal has an inversion, which with time reversal keeps every level twofold, so no band's spins are split.", "Coordinates of k are in the reciprocal axes of the conventional cell.", "The remaining notes are on the crystal's structure and ground state.", "The gap in r²SCAN is typically 20 to 30% too narrow, by our tests."], "values": {"r²SCAN_gap_without_the_coupling_eV": 4.22, "r²SCAN_gap_with_the_coupling_eV": 4.13, "valence_top_at": "zone-boundary point k = (0, 0, 1.5)", "conduction_bottom_at": "Γ", "valence_spin_splitting_meV": 0, "valence_spin_splitting_coefficient_α_eV_Å": 0, "conduction_split_off_energy_eV": 0.27, "conduction_spin_splitting_meV": 0, "conduction_spin_splitting_coefficient_α_eV_Å": 0}, "structure": {"cell": {"a": 5.892, "c": 36.061}, "sites": [["Ba", "6c", 0, 0, 0.1999], ["Ba", "6c", 0, 0, 0.3996], ["Sr", "3a", 0, 0, 0], ["Hf", "3b", 0, 0, 0.5], ["Hf", "6c", 0, 0, 0.0995], ["Hf", "6c", 0, 0, 0.3003], ["O", "9e", 0.5, 0, 0], ["O", "18h", 0.1654, 0.8346, 0.9341], ["O", "18h", 0.1666, 0.8334, 0.1332]], "relaxed_in": "r²SCAN", "starting_structure": "a calculated one from the Materials Project"}, "ground_state": {"method": "r²SCAN", "program": "dft", "energy_above_hull_meV_per_atom": 9, "magnetic_order": "none"}, "notes_on_the_results": {"notes": ["Without the coupling, the valence edge at the zone-boundary point k = (0, 0, 1.5) has three levels within 3.3 meV. With it, the second pair of levels there lies 2.3 meV lower than the first, and the third 19 meV lower. The closest fit to one threefold level has a split-off energy of 18 meV. That doesn't count as a value, since unrelated levels can fit so small an energy by chance.", "Without the coupling, the conduction edge at Γ has three levels within 3.1 meV. With it, the second pair of levels there lies 2.1 meV higher than the first, and the third 274 meV higher. That fits one threefold level which the crystal field has split, with a split-off energy of 273 meV, though the levels' orbitals weren't examined."]}, "run_times": {"this_property": ["r²SCAN+SOC single point with band energies (25 atoms, 32 k-points, with a search for the band edges over many further k-points): 30 s on 16 vCPUs (AMD EPYC)."]}}